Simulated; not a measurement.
{"property": "energy of a planar fault", "host": "GaN", "host_structure": "wurtzite", "fault": "I2 stacking fault on (0 0 0 1)", "series": ["The I2 stacking fault on (0 0 0 1) in wurtzite crystals", "Planar faults in wurtzite GaN"], "definition": "The energy is the excess over the perfect crystal, for each unit of the fault's area.", "method": "r²SCAN, with plane waves and PAW, in a periodic cell of 40 atoms with no vacuum, and one fault in its 52 Å. The stacking defines the structure, so none was searched for. The atoms and the cell relaxed along the normal, keeping the threefold symmetry. The plane waves faded out smoothly about a cutoff of 510 eV, with Gaussian smearing of 0.01 eV, and energies are taken to zero width. It was relaxed on 9×9×1 k-points, and its energy is on 14×14×1 (generalised). The DFT code's search for lower electronic states ran on each final structure, and included magnetic ones. HSE06, PBEsol and LDA repeated it as single points on r²SCAN's structures, at 480, 480 and 480 eV. The structures were scaled by 1.000 for PBEsol and 0.991 for LDA, which brings the pure host to that functional's own volume. HSE06 took the coarser mesh, and its energies add r²SCAN's change from that to the finer one. TASK gave band edges alone. There is no spin–orbit coupling, and no vibration or temperature. Neighbours are listed out to 2.37 Å, or to 1.22 times the nearest one's distance if that is more.", "known_errors": "Against measured intrinsic, I2 and single Shockley faults in 20 semiconductors, the median error was 10% (6 mJ/m²) in r²SCAN, 11% in HSE06, 18% in PBEsol and 29% in LDA. r²SCAN missed by a factor of 1.7 to 4.6 in ZnO, where it was low, and in GaN, InN, BeO, ZnS and ZnSe, where it was high. Other stackings' energies weren't checked. Cells half as long again moved 14 faults' energies by 1.2 mJ/m² (0.5%) on average, and at most by 9 (2.5%).", "fault_energy_mJ_per_m2": {"r2SCAN": 52.3, "HSE06": 70.9, "PBEsol": 43.2, "LDA": 40.3}, "agreement": "The methods agree on the sign. They span 30.6, or 59% of their mean size.", "beyond_DFT": {"about": "The random-phase approximation on r²SCAN's orbitals, in the DFT code, for unrelaxed and evenly spaced layers in a cell of 16 atoms, on 11×11×2 k-points, at 570 eV with screening to 300. The estimate adds its difference from r²SCAN there to r²SCAN's relaxed energy. On 19 measured faults such estimates had a median error of 16% (4 mJ/m²), against about 10% for r²SCAN.", "in_that_cell_mJ_per_m2": {"r2SCAN": 52.5, "RPA": 66.2}, "RPA_estimate_mJ_per_m2": 65.9}, "band_edges": {"about": "These are one-electron levels of the repeated cell, with no exciton. Each shift is from the perfect crystal's edge, aligned by the atoms' potentials midway between faults, and a narrowing over the gap means that the bands overlap. r²SCAN looked for the edges at the crystal's valleys and along lines of the plane's zone, and the other functionals took its best k-points, which are in the cell's first two reciprocal vectors. A share is a level's within 6 Å of a fault's middle, where 25% of the atoms lie. A level that the fault binds weakly or repels depends on the faults' spacing, and on the field that their steps of potential leave between them. A shift away from the gap comes from the repetition, and a lone fault has none. Against 12 measured falls of an exciton's energy at stacking faults, HSE06's narrowing had a median error of 23% (0.03 eV). It was within 15% for six of seven faults in 4H-SiC and 78% too large for the (4,1) fault, and 31 to 52% too small in GaN, ZnO and GaAs. Other boundaries' levels weren't checked. Cells half as long again moved five narrowings by 0.02 eV (14%) on average, and more than doubled 3C-SiC's, which is polar.", "HSE06": {"perfect_gap_eV": 3.214, "narrowing_eV": 0.076, "last_filled_level": {"shift_eV": 0.039, "share_near_a_fault": 0.32, "k_in_the_plane": [0.0, 0.0]}, "first_empty_level": {"shift_eV": -0.037, "share_near_a_fault": 0.36, "k_in_the_plane": [0.0, 0.0]}}, "r2SCAN": {"perfect_gap_eV": 2.367, "narrowing_eV": 0.069, "last_filled_level": {"shift_eV": 0.037, "share_near_a_fault": 0.32, "k_in_the_plane": [0.0, 0.0]}, "first_empty_level": {"shift_eV": -0.032, "share_near_a_fault": 0.34, "k_in_the_plane": [0.0, 0.0]}}, "TASK": {"perfect_gap_eV": 3.11, "narrowing_eV": 0.089, "last_filled_level": {"shift_eV": 0.046, "share_near_a_fault": 0.33, "k_in_the_plane": [0.0, 0.0]}, "first_empty_level": {"shift_eV": -0.043, "share_near_a_fault": 0.38, "k_in_the_plane": [0.0, 0.0]}}, "agreement_on_the_narrowing": "The methods agree on the sign. They span 0.02, or 26% of their mean size."}, "rise_in_an_electron's_potential_energy_across_the_fault_towards_the_cation_face_eV": {"r2SCAN": -0.191, "HSE06": -0.205, "PBEsol": -0.179, "LDA": -0.178}, "at_the_fault_r2SCAN": {"energy_for_each_cell_of_the_plane_meV": 28.6, "area_of_that_cell_ang2": 8.78, "on_the_coarser_mesh_mJ_per_m2": 52.3, "expansion_along_the_normal_ang": 0.009, "before_relaxing_mJ_per_m2": 52.7, "layers_by_cubic_or_hexagonal_stacking": "hhhhhhhhhcchhhhhhhhh", "nearest_inequivalent_atoms": [{"element": "Ga", "height_ang": -4.87, "stacking": "hexagonal", "neighbours_ang": "3 N at 1.946, 1 N at 1.953", "bader_charge_e": 1.67}, {"element": "N", "height_ang": -2.91, "stacking": "hexagonal", "neighbours_ang": "3 Ga at 1.946, 1 Ga at 1.953", "bader_charge_e": -1.66}, {"element": "Ga", "height_ang": -2.28, "stacking": "cubic", "neighbours_ang": "3 N at 1.946, 1 N at 1.955", "bader_charge_e": 1.66}, {"element": "N", "height_ang": -0.32, "stacking": "cubic", "neighbours_ang": "3 Ga at 1.947, 1 Ga at 1.955", "bader_charge_e": -1.66}, {"element": "Ga", "height_ang": 0.32, "stacking": "cubic", "neighbours_ang": "3 N at 1.947, 1 N at 1.955", "bader_charge_e": 1.66}, {"element": "N", "height_ang": 2.27, "stacking": "cubic", "neighbours_ang": "3 Ga at 1.947, 1 Ga at 1.955", "bader_charge_e": -1.66}, {"element": "Ga", "height_ang": 2.92, "stacking": "hexagonal", "neighbours_ang": "3 N at 1.947, 1 N at 1.953", "bader_charge_e": 1.66}, {"element": "N", "height_ang": 4.87, "stacking": "hexagonal", "neighbours_ang": "3 Ga at 1.946, 1 Ga at 1.953", "bader_charge_e": -1.67}]}, "perfect_crystal_r2SCAN": {"space_group": "P6_3mc (186)", "unstrained_cell_to_which_the_indices_refer": {"a_ang": 3.184, "b_ang": 3.184, "c_ang": 5.184, "alpha": 90.0, "beta": 90.0, "gamma": 120.0}, "bulk_modulus_at_fixed_shape_and_sites_GPa": 197, "unstrained_gap_eV": 2.37, "atoms": [{"element": "N", "neighbours_ang": "3 Ga at 1.946, 1 Ga at 1.953", "bader_charge_e": -1.67}, {"element": "Ga", "neighbours_ang": "3 N at 1.946, 1 N at 1.953", "bader_charge_e": 1.67}]}, "structure_r2SCAN": {"space_group": "R3m (160)", "cell_ang": [[3.184, 0.0, 0.0], [1.592, 2.757, 0.0], [-1.592, -0.919, 51.852]], "atoms_ang": ["Ga 0.000 0.000 -0.004", "N 0.000 0.000 1.949", "Ga 1.592 0.919 2.588", "N 1.592 0.919 4.541", "Ga 0.000 0.000 5.181", "N 0.000 0.000 7.133", "Ga 1.592 0.919 7.773", "N 1.592 0.919 9.726", "Ga 0.000 0.000 10.365", "N 0.000 0.000 12.318", "Ga 1.592 0.919 12.958", "N 1.592 0.919 14.910", "Ga 0.000 0.000 15.550", "N 0.000 0.000 17.502", "Ga 1.592 0.919 18.142", "N 1.592 0.919 20.095", "Ga 0.000 0.000 20.734", "N 0.000 0.000 22.687", "Ga 1.592 0.919 23.325", "N 1.592 0.919 25.280", "Ga 3.184 1.838 25.921", "N 3.184 1.838 27.876", "Ga 0.000 0.000 28.518", "N 0.000 0.000 30.470", "Ga 3.184 1.838 31.110", "N 3.184 1.838 33.062", "Ga 0.000 0.000 33.702", "N 0.000 0.000 35.655", "Ga 3.184 1.838 36.294", "N 3.184 1.838 38.247", "Ga 0.000 0.000 38.886", "N 0.000 0.000 40.839", "Ga 3.184 1.838 41.479", "N 3.184 1.838 43.431", "Ga 0.000 0.000 44.071", "N 0.000 0.000 46.024", "Ga 3.184 1.838 46.663", "N 3.184 1.838 48.616", "Ga 0.000 0.000 49.256", "N 0.000 0.000 51.208"]}, "run_times": ["r²SCAN relaxation of the perfect crystal, in the DFT code (4 atoms): 12 s on 8 vCPUs (AMD EPYC).", "r²SCAN relaxation of a fault, with single points of it and of the perfect crystal, in the DFT code (40 atoms): 134 s on 16 vCPUs (AMD EPYC).", "HSE06 single points on r²SCAN's structures, in the DFT code (40 atoms): 77 s on one H100.", "PBEsol search for the perfect crystal's volume, in the DFT code (4 atoms): 4 s on 8 vCPUs (AMD EPYC).", "PBEsol single points on r²SCAN's structures, in the DFT code (40 atoms): 60 s on 16 vCPUs (AMD EPYC).", "LDA search for the perfect crystal's volume, in the DFT code (4 atoms): 4 s on 8 vCPUs (AMD EPYC).", "LDA single points on r²SCAN's structures, in the DFT code (40 atoms): 54 s on 16 vCPUs (AMD EPYC).", "TASK single points on r²SCAN's structures, in the DFT code (40 atoms): 101 s on 16 vCPUs (AMD EPYC).", "r²SCAN single points with the RPA's energy, on short unrelaxed cells, in the DFT code (16 atoms): 44 s on one H200."]}